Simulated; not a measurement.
{"formula": "PtSb2", "space_group": "Pa-3", "property": "surface energy and work function", "of": {"face": "(1 1 1)", "termination": "3 Sb, with Sb at 0.93 Å beneath it as cut"}, "method": {"name": "r²SCAN on a slab", "program": "dft", "known_error": "In our r²SCAN tests, work functions were 0.2 eV too low on average and up to 0.7 (37 faces of 16 crystals), and five elements' mean surface energies within 21% of measurement; compounds' are untested."}, "notes": ["The surface stress is rough: in our test on one face of a metal, it went from 0.8 to 1.9 N/m with the mesh and the thickness.", "The cut breaks 8.2 Pt–Sb (2.70 Å) and 5.5 Sb–Sb (2.81 Å) bonds per nm², for the two new faces together.", "The slab is bare and stoichiometric. A learned potential (PET-OMat) chose its cut and starting positions, from which r²SCAN relaxed it. A reconstruction may have been missed, and no other thickness was tried.", "The values leave out spin–orbit coupling."], "caution": "Some of these results are doubtful; see the notes after them.", "structure": {"cell": {"a": 6.504}, "sites": [["Pt", "4a", 0, 0, 0], ["Sb", "8c", 0.3755, 0.3755, 0.3755]], "relaxed_in": "r²SCAN", "starting_structure": "a measured one from the Crystallography Open Database", "slab": {"atoms": 36, "thickness_A": 11.3, "surface_cell": {"a": 9.2, "b": 9.2, "gamma": 60.0}}}, "values": {"surface_energy_J_per_m2": 1.11, "work_function_eV": 4.59, "tensile_surface_stress_averaged_over_directions_N_per_m": 1.5, "outer_atoms_move_out_from_slab_middle_A": {"Sb": -0.32}}, "ground_state": {"method": "r²SCAN", "program": "dft", "energy_above_hull_meV_per_atom": 0, "magnetic_order": "none"}, "notes_on_the_results": {"notes": ["Relaxing moves Sb atoms by up to 1.1 Å, so the values are of a face that has rearranged, and may no longer end as it was cut.", "The remaining notes are on the crystal's structure and ground state.", "The ground state's bands, in r²SCAN, touch or overlap only slightly, and that functional can close a real gap."]}, "run_times": {"this_property": ["The learned potential PET-OMat, first guess at the structure, which DFT may not use (12 atoms): 11 s on 4 vCPUs (Intel Xeon).", "The learned potential PET-OMat, screening and relaxations of candidate slabs, 3 runs (at most 112 atoms): from 65 s (1 face) to 4.1 min (8 faces) on 16 vCPUs (AMD EPYC), summing to 6.2 min.", "r²SCAN relaxation in a fixed cell, 3 runs (cell with vacuum): from 39 s (24 atoms, 36 k-points, 5 steps) to 55 s (36 atoms, 24 k-points, 6 steps) on 16 vCPUs (AMD EPYC), summing to 2.4 min.", "r²SCAN relaxation in a fixed cell (36 atoms, 16 k-points, cell with vacuum, 5 steps): 74 s on 4 vCPUs (Intel Xeon 6975P-C).", "r²SCAN single point, 3 runs: from 38 s (12 atoms, 810 k-points) to 90 s (24 atoms, 81 k-points, cell with vacuum) on 4 vCPUs, summing to 3.1 min.", "r²SCAN single point, 3 runs: from 12 s (12 atoms, 810 k-points) to 2.3 min (36 atoms, 54 k-points, cell with vacuum) on 16 vCPUs, summing to 4.0 min.", "r²SCAN single point (36 atoms, 36 k-points, cell with vacuum): 3 s on one H100 GPU.", "r²SCAN single point with band energies (24 atoms, 81 k-points, bands at 16 k-points, cell with vacuum): 35 s on 16 vCPUs (AMD EPYC).", "Together these used 3.8 vCPU-hours and 3 s of an H100.", "These runs were for 4 cuts of its faces together."]}}